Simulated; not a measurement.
{"formula": "RbSr2Nb3O10", "space_group": "P4/mmm", "property": "refractive index and optical absorption", "method": {"name": "r²SCAN by independent particles, moved to HSE06's gap, without excitons, local fields, phonons or spin–orbit coupling", "program": "dft", "known_error": "In our tests on 54 crystals with direct gaps over 1.2 eV, it missed the refractive index measured below the gap by 3% on average, while Abbe numbers were about a quarter too high, and absorption near the edge was often only half the measured."}, "notes": ["The onsets share the error of HSE06's gap. In our tests on 25 oxides of early transition metals to which it gave 2 to 4 eV, HSE06 missed the measured gap, mostly an edge of absorption, by 0.4 eV on average, and was usually too wide.", "The remaining notes are on the crystal's structure and ground state.", "The gap in r²SCAN is typically 20 to 30% too narrow, by our tests."], "caution": "Some of these results are doubtful; see the notes after them.", "values": {"refractive_index_at_long_wavelengths": 2.02, "electronic_permittivity": 4.09, "refractive_index_at_589_nm": 2.08, "refractive_index_at_589_nm_by_polarisation": {"across c": 2.06, "along c": 2.1}, "birefringence_at_long_wavelengths": 0.042, "birefringence_at_589_nm": 0.036, "abbe_number": 26, "onset_of_direct_absorption_at_1_per_μm_eV": 4.02, "onset_above_band_gap_eV": 1.11, "onset_of_direct_absorption_at_10_per_μm_eV": 5.09, "direct_absorption_at_589_nm_per_μm": 0, "efficiency_of_an_ideal_solar_cell_0.5_μm_thick_by_direct_absorption_percent": 0.0}, "structure": {"cell": {"a": 3.933, "c": 15.24}, "sites": [["Rb", "1a", 0, 0, 0], ["Sr", "2g", 0, 0, 0.3542], ["Nb", "1d", 0.5, 0.5, 0.5], ["Nb", "2h", 0.5, 0.5, 0.2134], ["O", "2e", 0, 0.5, 0.5], ["O", "2h", 0.5, 0.5, 0.0979], ["O", "2h", 0.5, 0.5, 0.372], ["O", "4i", 0, 0.5, 0.2406]], "relaxed_in": "r²SCAN", "starting_structure": "a measured one from the Crystallography Open Database"}, "ground_state": {"method": "r²SCAN", "program": "dft", "energy_above_hull_meV_per_atom": 0, "magnetic_order": "none"}, "notes_on_the_results": {"notes": ["Every transition is moved up by 0.98 eV, which makes the least direct gap 3.35 eV, as in HSE06. The band gap in HSE06 is 2.91 eV, and without phonons nothing is absorbed between the two.", "The transition across r²SCAN's least direct gap, at Γ, is forbidden or nearly so: its Kane energy 2|p|²/m is under 0.01 eV. The first transition at that point whose mean Kane energy is 1 eV or more lies 0.89 eV higher.", "Direct absorption that is under 1 per μm, but can still matter in a thick piece, begins at the least direct gap of 3.35 eV.", "Some polarisation reaches 1 per μm at 4.00 eV, and at 5.19 eV all of them do, a spread of 1.19 eV. By axis, it is first reached at 4.00 eV across c and 5.19 eV along c.", "Up to 10 eV, the mean ε₂, smoothed, has a peak of 5.8 at 6.5 eV.", "Sunlight (AM1.5G) offers 2.4 mA/cm² above the band gap of 2.91 eV, of which a film 500 nm thick on a mirror, with no reflection at its front, absorbs 0.0. With only the radiative loss of a perfect absorber with that gap, a film's efficiency would be 0.0%. That counts only direct absorption. With so indirect a gap a real film also absorbs with a phonon's help, as silicon does, and could be far more efficient."]}, "run_times": {"this_property": ["HSE06 single point with band energies (16 atoms, 36 k-points, bands at 3 k-points): 36 s on 16 vCPUs (AMD EPYC).", "r²SCAN single point with independent-particle optics, 2 runs (16 atoms, 72 k-points): 14 s (1 k-point for the optics, 49 empty bands) and 4.1 min (75 empty bands) on 4 vCPUs (AMD EPYC).", "Together these used 27 vCPU-minutes."]}}